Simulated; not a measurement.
{"formula": "SrCa2SbN", "space_group": "P4/mmm", "property": "Seebeck coefficient against doping and temperature", "of": {"carriers": "holes"}, "method": {"name": "Boltzmann equation at a constant relaxation time, on HSE06's bands with spin–orbit coupling", "program": "The DFT code and BoltzTraP2 26.3.1", "known_error": "In our tests on 16 doped crystals with gaps under 1 eV in r²SCAN, it missed 66 measured coefficients by 20 μV/K in the median, and nine in ten by under 70. Our tests had bands that were fitted to HSE06's levels at fewer k-points."}, "notes": ["Each mass is that of one parabolic band with as many holes and the same conductivity or Seebeck coefficient. Those are of the holes alone, and count the undoped crystal's own among them.", "The values without an axis are for grains of all orientations side by side.", "While one sign of carrier conducts, the coefficient depends on how the relaxation time changes with energy, and not on its length. The second set of values has scattering in proportion to the density of states, which in doped crystals missed measurements by more, nearly always falling short, and sometimes had the wrong sign.", "Doping only moves the Fermi level in the static crystal's bands, which is crude at 10²¹ per cm³. Phonon drag and polarons are left out, and whether the crystal can be so doped or so heated isn't calculated."], "caution": "Some of these results are doubtful; see the notes after them.", "structure": {"cell": {"a": 4.885, "c": 5.142}, "sites": [["Sr", "1a", 0, 0, 0], ["Ca", "2e", 0, 0.5, 0.5], ["Sb", "1c", 0.5, 0.5, 0], ["N", "1b", 0, 0, 0.5]], "relaxed_in": "r²SCAN", "starting_structure": "a calculated one from the Alexandria database"}, "values": {"net_doping_per_cm3": [1e+18, 1e+19, 1e+20, 1e+21], "seebeck_coefficient_microvolt_per_K": {"300 K": [371, 184, 59, null], "600 K": [468, 275, 114, null], "900 K": [489, 337, 164, 75]}, "seebeck_coefficient_with_scattering_by_density_of_states_microvolt_per_K": {"300 K": [315, 134, 22, null], "600 K": [404, 211, 54, null], "900 K": [427, 263, 89, 5]}, "seebeck_coefficient_by_axis_microvolt_per_K": {"a": {"300 K": [372, 185, 59, null], "600 K": [468, 275, 114, null], "900 K": [494, 337, 164, 75]}, "c": {"300 K": [368, 183, 59, null], "600 K": [468, 274, 115, null], "900 K": [479, 337, 164, 74]}}, "conductivity_over_relaxation_time_1e18_per_ohm_m_s": {"300 K": [0.1, 1.0, 7.8, null], "600 K": [0.089, 0.87, 7.3, null], "900 K": [0.081, 0.75, 6.6, 41]}, "conductivity_over_relaxation_time_by_axis_1e18_per_ohm_m_s": {"a": {"300 K": [0.1, 0.98, 7.7, null], "600 K": [0.087, 0.85, 7.1, null], "900 K": [0.079, 0.74, 6.5, 41]}, "c": {"300 K": [0.11, 1.1, 8.2, null], "600 K": [0.093, 0.91, 7.6, null], "900 K": [0.085, 0.79, 6.9, 43]}}, "undoped_seebeck_coefficient_microvolt_per_K": {"600 K": -55, "900 K": -60}, "undoped_seebeck_coefficient_with_scattering_by_density_of_states_microvolt_per_K": {"600 K": 75, "900 K": 18}, "undoped_seebeck_coefficient_by_axis_microvolt_per_K": {"a": {"600 K": 6, "900 K": -14}, "c": {"600 K": -150, "900 K": -130}}, "undoped_conductivity_over_relaxation_time_1e18_per_ohm_m_s": {"600 K": 0.00093, "900 K": 0.028}, "undoped_conductivity_over_relaxation_time_by_axis_1e18_per_ohm_m_s": {"a": {"600 K": 0.00086, "900 K": 0.025}, "c": {"600 K": 0.0011, "900 K": 0.033}}, "undoped_carriers_of_each_sign_per_cm3": {"600 K": 5000000000000000.0, "900 K": 1.7e+17}, "fermi_level_below_the_valence_band_top_eV": {"300 K": [-0.04, 0.03, 0.17, null], "600 K": [-0.15, -0.02, 0.15, null], "900 K": [-0.28, -0.1, 0.12, 0.5]}, "conductivity_mass_in_electron_masses": {"300 K": [0.27, 0.28, 0.36, null], "600 K": [0.32, 0.32, 0.39, null], "900 K": [0.37, 0.37, 0.43, 0.68]}, "seebeck_mass_in_electron_masses": {"300 K": [0.38, 0.39, 0.43, null], "600 K": [0.41, 0.42, 0.46, null], "900 K": [0.45, 0.46, 0.5, 0.86]}, "highest_power_factor_over_relaxation_time_1e10_W_per_m_K2_s": {"300 K": 3.6, "600 K": 11, "900 K": 23}, "doping_at_that_power_factor_per_cm3": {"300 K": 2e+19, "600 K": 9e+20, "900 K": 1e+21}, "seebeck_coefficient_at_that_power_factor_microvolt_per_K": {"300 K": 139, "600 K": 52, "900 K": 75}, "with_a_coefficient_of_at_least_100_microvolt_per_K": {"highest_power_factor_over_relaxation_time_1e10_W_per_m_K2_s": {"600 K": 9.6, "900 K": 20}, "doping_at_that_power_factor_per_cm3": {"600 K": 7e+19, "900 K": 4e+20}, "seebeck_coefficient_at_that_power_factor_microvolt_per_K": {"600 K": 136, "900 K": 101}}, "gap_of_these_bands_eV": 0.86}, "ground_state": {"method": "r²SCAN", "program": "dft", "energy_above_hull_meV_per_atom": 21, "magnetic_order": "none"}, "notes_on_the_results": {"notes": ["HSE06's levels were calculated at every k-point. A rough fit to them, from r²SCAN's bands, served only to choose the first of those k-points.", "The bands have a gap of 0.86 eV, against a gap of 0.52 eV in r²SCAN with spin–orbit coupling.", "Within 0.3 eV of their top, the valence bands have maxima at Γ (one valley, shared by 2 bands).", "The sums count the calculated bands' states within 1.2 eV of the band edges, with BoltzTraP2's limit on the Fermi function's argument (fd._FD_XMAX) set to 60. For the second set, our script finds the mean squared velocity at each energy in bins of 0.005 meV, on up to eight randomly shifted k-meshes.", "BoltzTraP2 interpolated the bands from 140 k-points that symmetry leaves distinct, and misses further points near the edges by about 2 meV. As a check, the sums were repeated with those further points in the interpolation, with other random shifts. That changes the given tables of Seebeck coefficients and conductivities by 8% or less, with a coefficient's size taken as at least 86 μV/K and at most 500.", "The undoped crystal's own electrons and holes change the coefficient by 10 μV/K or more up to 10¹⁸ per cm³ at 900 K, and the second set's often at heavier doping and lower temperature too. Those values hang on the gap, and on giving electrons and holes the same relaxation time.", "The undoped values hang on the gap, and the coefficient above all on the assumption that electrons and holes have the same relaxation time. At 600 and 900 K the two sets disagree even in its sign, so the bands alone don't settle it. At 600 K they hold only for a perfect crystal, since a real one's defects can outnumber so few carriers. At 300 K so few carriers cross the gap that they aren't given.", "A null Seebeck coefficient at one doping is where the Fermi level would lie over 0.5 eV beyond the gap, which wasn't calculated.", "The highest power factor is sought among the dopings of 10¹⁷ to 10²¹ per cm³ that give the coefficient the carriers' own sign, and leave the Fermi level within 0.5 eV of the gap. At 600 and 900 K it is still rising at one of those limits. At 600 and 900 K its coefficient is under 100 μV/K in size, so the carriers' own conduction of heat would leave a poor thermoelectric.", "The remaining notes are on the crystal's structure and ground state.", "Without spin–orbit coupling, a narrow gap in r²SCAN of a compound of Sb, Te, Hg or Tl can be too wide as well as too narrow."]}, "run_times": {"this_property": ["r²SCAN+SOC single point with band energies, 2 runs (5 atoms, 150 k-points): 11 s (bands at 43 k-points) and 17 s (bands at 45 k-points) on 16 vCPUs (Intel Xeon).", "r²SCAN+SOC single point with band energies, 4 runs (5 atoms, 150 k-points): from 9 s (bands at 7 k-points) to 19 s (bands at 32 k-points) on 4 vCPUs (Intel Xeon), summing to 58 s.", "Gaussian-process model of a hybrid's correction to the bands, 4 runs: 1 to 2 s each on 4 vCPUs (Intel Xeon), summing to 5 s.", "HSE06+SOC single point with band energies, 3 runs (5 atoms, 54 k-points, light settings): from 26 s (bands at 20 k-points) to 50 s (bands at 28 k-points) on 16 vCPUs, summing to 2.0 min.", "HSE06+SOC single point with band energies (5 atoms, 54 k-points, bands at 160 k-points, light settings): 4.7 min on 16 vCPUs (Intel Xeon).", "BoltzTraP2, band interpolation and Boltzmann transport, 2 runs (5 atoms, 5 bands): 15 s (140 irreducible k-points) and 18 s (160 irreducible k-points) on 4 vCPUs (AMD EPYC).", "BoltzTraP2, band interpolation and search for valleys (5 atoms, 5 bands, 140 irreducible k-points): 11 s on 4 vCPUs (AMD EPYC).", "Together these used 2.0 vCPU-hours."]}}